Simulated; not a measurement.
{"formula": "Cu3CdTi4O12", "space_group": "Im-3", "property": "relaxed structure and ground state", "method": {"name": "BLYP", "program": "dft", "in_general": "The crystal is relaxed with density functional theory in a plane-wave PAW code, using BLYP, a GGA functional, with spin. DFT starts from a learned potential's guess (PET-MAD or PET-OMat) where that lies near the starting structure, and from the starting structure too where the guess goes far. A few collinear magnetic orders are tried wherever a moment survives, and the relaxation keeps the starting symmetry unless such an order lowers it. All this is at 0 K, for perfectly ordered crystals, without zero-point energy, spin–orbit coupling, a Hubbard U or long-range dispersion forces."}, "values": {"volume_Å3_per_atom": 10.66, "density_g_per_cm3": 5.35, "formation_energy_eV_per_atom": -2.14, "band_gap_eV": 0.51, "least_direct_gap_eV": 0.6, "magnetic_order": "antiferromagnetic", "net_spin_moment_μB_per_formula_unit": 0.0, "largest_atomic_spin_moment_μB": 0.54}, "structure": {"cell": {"a": 7.527}, "sites": [["Cu", "6b", 0, 0.5, 0.5], ["Cd", "2a", 0, 0, 0], ["Ti", "8c", 0.25, 0.25, 0.25], ["O", "24g", 0, 0.1787, 0.3044]], "relaxed_in": "BLYP", "starting_structure": "a measured one from the Crystallography Open Database", "before_relaxation": {"space_group": "Im-3", "cell": {"a": 7.39}, "sites": [["Cu", "6b", 0, 0.5, 0.5], ["Cd", "2a", 0, 0, 0], ["Ti", "8c", 0.25, 0.25, 0.25], ["O", "24g", 0, 0.173, 0.306]]}}, "measured": ["Measured at an unlisted temperature: a = 7.390 Å (Izvestiya Akademii Nauk SSSR, Neorganicheskie Materialy 27, 1991, 1991; COD 1536897). The relaxed volume is 5.7% larger. In the measured cell, the relaxed fractional coordinates put every atom within 0.05 Å of its measured place."], "notes_on_the_results": {"notes": ["Relaxed Cu₃CdTi₄O₁₂: space group Im-3, 20 atoms in the primitive cell, 10.66 Å³ per atom, 5.35 g/cm³", "Neighbours: Cu has 8 O (4 at 1.99 and 4 at 2.83 Å) [CuO₄ square, angles 85 to 95°; 4 more O at 3.33 Å]. Cd has 12 O at 2.66 Å [CdO₁₂ icosahedron]. Ti has 6 O at 2.00 Å [TiO₆ octahedron]. O has 2 Cu at 1.99 and 2.83 Å, 2 Ti at 2.00 Å and 1 Cd at 2.66 Å. The shortest Cu–Ti distance is 3.26 Å, Cd–Ti 3.26 Å, Cu–Cu 3.76 Å, Cu–Cd 3.76 Å and Ti–Ti 3.76 Å.", "Formation energy: −2.140 eV per atom, from fcc Cu (space group Fm-3m), hcp Cd (space group P6_3/mmc), hcp Ti (space group P6_3/mmc) and O₂ molecules.", "Magnetism: antiferromagnetic, with no net moment. Spins are opposed in all of the Cu–Cu pairs at 3.76 Å and in none at 5.32 Å. The spins form alternating (111) layers, 2.2 Å apart. The moments within atomic spheres, whose radii are about 0.4 of each atom's shortest bond and so grow with it, are Cu ±0.54, O ±0.07 μB.", "This is the lowest state found from seven collinear starts. On the structure relaxed from parallel spins, rougher runs with fewer k-points give the states these energies in meV per Cu, by the share of Cu–Cu pairs that are opposed: this order (all at 3.76 Å), −13.7; 1/3 at 3.76 Å, −11.8; parallel, 0; 2/3 at 3.76 Å, +4.2. With the full k-points, and relaxed only where that promised a gain, this state lies 13.6 meV per Cu below parallel spins. This order promised next to none, so its structure is the one to which the parallel start relaxed. The list leaves out the state without moments, which lies at +119. In the list, the state at 0 is a metal.", "Band gap (BLYP): 0.51 eV, indirect. The least direct gap is 0.60 eV. That is in the zone of the magnetic cell, which is twice as large as the crystal's primitive cell and folds its bands."]}, "run_times": {"this_calculation": ["BLYP single point, 6 runs: from 10 s (20 atoms, 4×4×4 k-mesh, spin-polarised) to 38 s (40 atoms, 54 k-points, spin-polarised, light settings) on 4 vCPUs (Intel Xeon), summing to 1.8 min.", "BLYP single point, 5 runs (spin-polarised): from 9 s (20 atoms, 5×5×5 k-mesh, light settings) to 21 s (40 atoms, 256 k-points) on 16 vCPUs, summing to 67 s.", "BLYP relaxation (20 atoms, 6×6×6 k-mesh, spin-polarised, 5 steps): 13 s on 16 vCPUs (Intel Xeon).", "BLYP single point with band energies, 3 runs (40 atoms, 256 k-points, spin-polarised): from 19 s (bands at 14 k-points) to 28 s (bands at 34 k-points) on 16 vCPUs (AMD EPYC), summing to 71 s.", "Together these used 47 vCPU-minutes."]}}